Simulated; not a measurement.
{"property": "capture of carriers at a defect's level", "host": "wurtzite AlN", "formula": "AlN", "space_group": "P6_3mc", "defect": "Ge on a site of Al next to an interstitial H", "symbol": "Ge_Al–H_i", "level": "(+2/+1)", "method": "Every value is calculated by DFT, and not measured, in our plane-wave PAW DFT code. Each is under its method's name: the screened hybrid HSE06; DD-r²SCAN, which is r²SCAN with a share of 1/ε∞ = 0.236 of unscreened exact exchange; the middle-range hybrid HISS; or plain r²SCAN, whose gap is too narrow. The cell has 160 sites, on r²SCAN's lattice, with one mean-value k-point and smooth cutoffs centred on 480 eV (HSE06 and HISS) and 510 eV (DD-r²SCAN and r²SCAN). Each charge's start came from a search of many sites, shapes and spins in r²SCAN and HSE06, on an earlier build. HSE06 relaxed those starts. To find two states that a downhill path joins, one charge's structure is then given the other charge and relaxed. Each method relaxed both states at those spins, and followed each along the line through the minima, with closed shells kept unpolarised. Lower electronic states were searched for at both minima's structures, and not at the other points. The points take a looser SCF tolerance than the default, which moved a test's energy by under 0.2 meV. Where the carrier leaves its orbital on the defect, the difference of the two curves is extended as a straight line. Levels have Kumagai and Oba's correction (Phys. Rev. B 89, 195205), and count from that method's own band edges. The ions beyond the cell are added, as a second vibration that a point charge displaces, to the relaxation energies, Huang–Rhys factors, light, barriers and cross-sections. Cross-sections follow Alkauskas, Yan and Van de Walle (Phys. Rev. B 90, 075202), on each method's anharmonic curves. All take HSE06's electron–phonon coupling with the bands within 26 meV of the edge, uncorrected for the cell's charge, and a point charge's Sommerfeld factor at HSE06's harmonic mean mass. That analysis is by our own code. There is no spin–orbit coupling, dispersion term, vibrational entropy or narrowing of the gap by vibrations.", "lab_check": {"result": "This kind missed most of the marks that were set before it was compared with measurements. Only its levels passed. The figures are HSE06's, mostly for Si, Ge and GaN, and no gate oxide or silicon nitride was checked.", "levels": "Passed in HSE06 and DD-r²SCAN, and missed in the other two. 55 of 57 were found, and missed by 0.13 eV on average (10% of the gap), and by up to 0.67. DD-r²SCAN's missed by 0.13, HISS's by 0.18 and r²SCAN's by 0.28. Differences within a host missed by 0.14 eV, which is 90% of their mean size, though those over 0.2 eV had the right sign in 93% of pairs. The only three in oxides (Ga₂O₃ and ZnO) were all about 0.4 eV too shallow (34 to 71% of their depth). HSE06's gaps of GaN and AlN are 8% too narrow, and the other hybrids' 5 to 16% too wide. Oxides' gaps may be further off.", "relaxation_energies": "Missed. 20 were too large by 0.17 eV on average (53% of the measured mean), as an offset and not a factor, and the other hybrids' were larger still. In GaN about 0.07 eV of that comes from how the measured ones are defined. Changes within a host were good to 28%, and those over 0.1 eV had the right sign in 96% of pairs. Ten phonon energies were 37% too low, largely as they leave out the ions beyond the cell.", "light": "Missed. All 16 energies were too low, by 0.45 eV on average (17%; DD-r²SCAN's missed by 12% and HISS's by 11%) and by up to 1.3 in ZnO, though changes over 0.2 eV within a host all had the right sign. Ten widths in GaN were within 11% on average, but their order was unreliable.", "cross_sections": "Missed badly. 30 of 44 got a value. The 16 that release under three times their relaxation energy were off by a median factor of 10, and by up to 10⁵. The other 14 were off by a median factor of about 6,000, and by up to 10¹⁰ or more, nearly all too low, as were all 7 at attractive centres.", "barriers": "Missed. The cross-sections' own had a value for only 11, which missed by 0.02 eV on average, or as much as their size. Of the 16 classical barriers on the curves, 8 were under 0.1 eV, and the rest were 0.12 to 2.3 eV. So a high barrier or a small cross-section here doesn't show that the real capture is slow."}, "known_error": "A random sample, of 69 levels of 25 defects, was repeated in HSE06 in a cell about twice as large, at one k-point. In gaps over 2 eV the levels moved by 0.3% of the gap on average, the relaxation energies by 1.5% of their mean and the barriers by 5% of theirs. In narrower gaps those were 1.3%, 7% and 27%, the last mostly in a few cases. Cross-sections typically moved under twofold, but at worst by over 10⁵ (in Ge). By the later, fuller set of those repeats, about one in nine distances between the minima, and one in seven Huang–Rhys factors, moved by 10% or more. Searching 26 crossings in all coordinates changed their barriers by about 20% of their mean, and lowered 5 by over 0.1 eV. In a small cell, VASP's HSE06 repeated 172 sums of the two relaxation energies to 0.3% of their mean in the wider gaps, and to 0.5% in the narrower. In one more it ended in another electronic state, and was 55% higher. A barrier that rests on an extended curve is rough. Searching 61 defects again, with three times the random moves, found a lower state at 7 of their 183 stable charges (4%).", "definitions": "Q is the mass-weighted distance along the straight line from the higher charge's minimum (x = 0) to the lower's (x = 1). A charge's relaxation energy is its energy at the other's structure above its own minimum. Its phonon energy is from the cell's curvature along Q about that minimum, and its Huang–Rhys factor counts the phonons in its relaxation. A barrier on the curves is the least classical energy at which the two states meet, with the carrier at its band's edge. Tunnelling or a crossing off the line can make a real activation energy far lower, and a repulsive centre's field adds to it. Marcus's is (released − λ)²/4λ, for the mean relaxation energy λ, where the two are within twofold. A capture is inverted if it releases more than the final charge's relaxation energy. Light's energies are vertical ones, between the level and that band's edge. They're given where they lie in the gap and both charges keep the carrier on the defect, and don't show that it glows. A width is at half height, for a Gaussian. It takes one vibration along the line for all those in the cell, and so is narrower than they would give wherever soft and stiff ones both take part. A cross-section is for direct capture by many phonons alone, into one final structure, and is the coefficient over √(3kT/m), with the density-of-states mass. It leaves out capture through excited or hydrogen-like states, other vibrations, Auger capture and light, so a real one can be far larger. The carrier is taken to be in its band, though many oxides trap holes by themselves. A host's atom between the sites, with an empty site beside it, has sometimes just swung aside by about 1 Å, with its bonds whole. A small v is a vacancy.", "notes_with_values_in_HSE06_unless_they_name_another_method": ["Some of these results are doubtful; see the notes after them."], "band_gap_eV": {"HSE06": 5.59, "DD-r²SCAN": 6.65, "HISS": 6.62, "r²SCAN": 4.91}, "level_above_valence_band_eV": {"HSE06": 4.53, "DD-r²SCAN": 4.99, "HISS": 5.1, "r²SCAN": 3.85}, "distance_between_the_minima_u½Å": {"HSE06": 2.43, "DD-r²SCAN": 2.38, "HISS": 2.41, "r²SCAN": 2.37}, "longest_move_of_an_atom_Å": {"HSE06": 0.34, "DD-r²SCAN": 0.33, "HISS": 0.34, "r²SCAN": 0.32}, "part_of_each_relaxation_energy_from_ions_beyond_the_cell_eV": 0.2, "states": [{"charge": 2, "net_spin_μB": 0, "structure_in_HSE06": "One H lies between the sites, with 1 N at 1.01 Å. One Ge lies on a 4-fold site of Al, with 4 N at 1.85 to 1.88 Å and 1 H at 2.33 Å. Those two atoms are 2.33 Å apart. Of the host's other atoms, these have drawn together: Al–Al from 3.07 to 2.57 Å, N–Al from 3.08 to 2.06 Å and Al–Al from 3.07 to 2.57 Å. Of the host's other atoms, these have drawn apart: Al–N from 1.90 to 3.00 Å.", "relaxation_energy_eV": {"HSE06": 2.09, "DD-r²SCAN": 2.37, "HISS": 2.36, "r²SCAN": 2.18}, "phonon_energy_meV": {"HSE06": 62, "DD-r²SCAN": 70, "HISS": 67, "r²SCAN": 67}, "Huang_Rhys_factor": {"HSE06": 32.0, "DD-r²SCAN": 33.0, "HISS": 34.0, "r²SCAN": 31.0}}, {"charge": 1, "net_spin_μB": 1, "structure_in_HSE06": "One H lies between the sites, with 1 N at 1.25 Å. One Ge lies on a 4-fold site of Al, with 4 N at 1.83 to 1.86 Å. Those two atoms are 2.41 Å apart. Of the host's other atoms, these have drawn apart: Al–N from 1.90 to 2.95 Å.", "relaxation_is_a_rough_one_from_an_extended_curve_in": "HSE06, DD-r²SCAN, HISS and r²SCAN", "relaxation_energy_eV": {"HSE06": 1.21, "DD-r²SCAN": 1.48, "HISS": 1.53, "r²SCAN": 1.21}, "phonon_energy_meV": {"HSE06": 43, "DD-r²SCAN": 46, "HISS": 46, "r²SCAN": 44}, "Huang_Rhys_factor": {"HSE06": 26.0, "DD-r²SCAN": 30.0, "HISS": 30.0, "r²SCAN": 25.0}}], "electron_capture": {"reaction": "Ge_Al–H_i(+2) + e⁻ → Ge_Al–H_i(+1)", "centre": "attractive", "energy_released_eV": {"HSE06": 1.07, "DD-r²SCAN": 1.66, "HISS": 1.52, "r²SCAN": 1.06}, "barrier_rests_on_an_extended_curve_in": "HSE06, DD-r²SCAN, HISS and r²SCAN", "barrier_on_the_curves_eV": {"HSE06": 0.01, "DD-r²SCAN": 0.01, "HISS": 0.0, "r²SCAN": 0.01}, "Marcus's_barrier_eV": {"HSE06": 0.05, "DD-r²SCAN": 0.01, "HISS": 0.02, "r²SCAN": 0.06}, "absorbed_light_that_frees_the_carrier_eV": {"HSE06": 3.16, "DD-r²SCAN": 4.03, "HISS": 3.88, "r²SCAN": 3.24}, "doubts_on_the_cross_section": "A value over 1.4e-13 cm² passes what s-wave scattering allows at 300 K, so it only shows that the capture is very fast.", "direct_multiphonon_cross_section_at_300_K_cm²": {"HSE06": 4.6e-12, "DD-r²SCAN": 3.9e-12, "HISS": 4.7e-12, "r²SCAN": 4.4e-12}, "its_range_among_the_hybrids_in_decades": 0.1, "in_HSE06": {"coupling_eV_per_u½Å": 0.19, "coupling_taken_at": "Ge_Al–H_i(+1)", "Sommerfeld_factor_at_300_K": 22.0, "coefficient_at_300_K_cm³_per_s": 9.9e-05, "cross_section_cm²": {"150 K": 9.8e-12, "450 K": 2.9e-12}, "its_activation_energy_near_300_K_eV": -0.03}}, "hole_capture": {"reaction": "Ge_Al–H_i(+1) + h⁺ → Ge_Al–H_i(+2)", "centre": "repulsive", "energy_released_eV": {"HSE06": 4.53, "DD-r²SCAN": 4.99, "HISS": 5.1, "r²SCAN": 3.85}, "Marcus's_barrier_eV": {"HSE06": 1.25, "DD-r²SCAN": 1.22, "HISS": 1.28, "r²SCAN": 0.68}, "emitted_light_eV": {"HSE06": 2.43, "DD-r²SCAN": 2.62, "HISS": 2.74, "r²SCAN": 1.66}, "its_width_at_0_K_eV": {"HSE06": 0.78, "DD-r²SCAN": 0.84, "HISS": 0.85, "r²SCAN": 0.79}, "doubts_on_the_cross_section": "The coupling along the line is very weak, as it is where symmetry forbids it, so other vibrations, or a band just past the edge, may carry the capture.", "direct_multiphonon_cross_section_at_300_K_cm²": {"HSE06": "under 1e-24", "DD-r²SCAN": "under 1e-24", "HISS": "under 1e-24", "r²SCAN": "under 1e-24"}, "in_HSE06": {"coupling_eV_per_u½Å": 0.0022, "coupling_taken_at": "Ge_Al–H_i(+1)", "Sommerfeld_factor_at_300_K": 0.0011}}, "agreement_between_methods": {"the_level_lies": {"in the gap's upper half": "HSE06, DD-r²SCAN, HISS and r²SCAN"}, "the_lower_barrier_on_the_curves_is": {"the electron's": "HSE06, DD-r²SCAN, HISS and r²SCAN"}, "the_electron's_capture_is": {"not inverted": "HSE06, HISS and r²SCAN", "inverted": "DD-r²SCAN"}, "the_hole's_capture_is": {"inverted": "HSE06, DD-r²SCAN, HISS and r²SCAN"}, "range_of_λ_among_the_hybrids_as_percent_of_its_mean": 16}, "atoms_in_HSE06": {"orbital_that_takes_the_carrier": "By Löwdin's projections at x = 0.5 and one k-point, which can make like atoms differ, it has 26% on Al1 (mostly p), 22% on N1 (mostly p), 13% on H1 (mostly s), 5% on N6 (mostly p) and 5% on N5 (mostly p), and 4% on the half of the atoms that is furthest from the defect.", "bonds_and_near_distances_that_change_most_Å_from_+2_to_+1": ["N7–Al1 2.057 → 2.504", "Al1–H1 1.992 → 1.700", "N1–H1 1.007 → 1.254", "Al4–Al1 2.578 → 2.778", "Al6–Al1 2.570 → 2.767", "Al1–Al5 2.570 → 2.766"], "columns": "atom | place at x = 0, in Å from the defect's middle | move to x = 1, in Å | moments at x = 0 and 1, in μB | Bader charges likewise", "nearest_atoms": ["Ge1 | -0.79 -0.47 0.72 | 0.01 0.00 0.04 | 0.00 0.02 | 2.14 2.14", "H1 | 0.79 0.47 -0.72 | 0.12 0.03 0.04 | 0.00 0.16 | 0.28 -0.25", "N1 | 0.80 0.45 0.29 | 0.00 0.00 0.29 | 0.00 0.28 | -1.76 -1.87", "N2 | -2.26 0.44 0.06 | 0.01 0.00 0.00 | 0.00 0.00 | -2.19 -2.20", "N3 | -0.74 -0.44 2.57 | -0.04 -0.03 0.05 | 0.00 0.01 | -2.20 -2.22", "N4 | -0.73 -2.20 0.06 | 0.00 0.01 0.00 | 0.00 0.00 | -2.19 -2.20", "Al1 | 0.83 0.46 -2.71 | 0.02 0.01 0.34 | 0.00 0.21 | 2.47 2.39", "Al2 | 0.82 2.34 0.73 | -0.01 -0.01 0.04 | 0.00 0.02 | 2.49 2.49", "Al3 | 2.44 -0.48 0.72 | -0.01 0.00 0.04 | 0.00 0.02 | 2.49 2.49", "N5 | 0.82 2.28 -2.50 | 0.00 0.04 -0.06 | 0.00 0.05 | -2.47 -2.49", "N6 | 2.40 -0.45 -2.50 | 0.04 -0.02 -0.06 | 0.00 0.05 | -2.47 -2.49", "N7 | 0.82 0.46 -4.77 | 0.00 0.00 -0.11 | 0.00 0.00 | -2.52 -2.49", "Al4 | -0.84 -0.50 -4.43 | 0.06 0.03 0.01 | 0.00 0.01 | 2.48 2.48", "Al5 | 0.82 2.38 -4.42 | 0.00 -0.06 -0.01 | 0.00 0.01 | 2.48 2.48", "Al6 | 2.49 -0.50 -4.42 | -0.05 0.03 -0.01 | 0.00 0.01 | 2.48 2.48"]}, "curves_in_HSE06": {"columns": "x | Q in u½Å | the cell's energy in eV above its own minimum, of Ge_Al–H_i(+2) | of Ge_Al–H_i(+1). Brackets mark a point that the curve leaves out, as one charge's electrons are changing their state there or before it, and a dash one that wasn't obtained.", "points": ["-0.82 | -1.99 | 2.644 | (3.574)", "-0.63 | -1.54 | 1.436 | (2.363)", "-0.44 | -1.07 | 0.632 | (1.550)", "-0.25 | -0.60 | 0.180 | (1.079)", "0.00 | 0.00 | 0.000 | (0.817)", "0.25 | 0.61 | 0.151 | 0.583", "0.50 | 1.21 | 0.553 | 0.290", "0.75 | 1.82 | 1.146 | 0.077", "1.00 | 2.43 | 1.892 | 0.000", "1.34 | 3.25 | 3.119 | 0.157", "1.66 | 4.03 | 4.464 | 0.618", "1.98 | 4.80 | 5.991 | 1.421", "2.29 | 5.56 | (7.727) | 2.627"]}, "host_crystal": {"primitive_cell_Å": ["3.1071 0.0000 0.0000", "-1.5536 2.6908 0.0000", "0.0000 0.0000 4.9789"], "supercell_matrix": [[-4, 0, 0], [1, -2, 2], [2, 5, 0]], "nearest_image_Å": 12.4, "means_over_directions_in_r²SCAN": {"optical_permittivity": 4.24, "static_permittivity": 8.23, "mean_longitudinal_optical_phonon_meV": 113}, "masses_of_one_band_and_valley_in_HSE06": {"electron": {"density_of_states": 0.3, "harmonic_mean": 0.3}, "hole": {"density_of_states": 1.6, "harmonic_mean": 0.64}}}, "notes_on_the_results": {"notes_with_values_in_HSE06_unless_they_name_another_method": ["This Ge_Al–H_i(+1) lies 0.93 eV above the lowest that was found at that charge, and so is metastable. The level between the two charges' lowest states is at 3.59 eV from the valence band's edge.", "Ge_Al–H_i(+1) is never the lowest charge (a negative U), by at least 0.90 eV: +2 and 0 are equal at 2.69 eV from the valence band's edge.", "In the search for starts this pair at +2 lay above its separated parts at every Fermi level, so there it isn't bound, and would last only while they can't move."]}, "run_times": ["HSE06 relaxation and search for lower electronic states in our DFT code, 4 runs (161 atoms): 17 to 22 s each on one H100.", "HSE06 in our DFT code: both charges' relaxations, the points of both curves, and the searches for lower electronic states (161 atoms): 177 s on one H100.", "HSE06 relaxation of the perfect supercell, and band edges in the primitive cell, in our DFT code (160 atoms): 16 s on one H200.", "HSE06 electron–phonon couplings with the band edges in our DFT code (161 atoms): 89 s on one H100.", "DD-r²SCAN in our DFT code: both charges' relaxations, the points of both curves, and the searches for lower electronic states (161 atoms): 158 s on one H100.", "DD-r²SCAN relaxation of the perfect supercell, and band edges in the primitive cell, in our DFT code (160 atoms): 17 s on one H200.", "HISS in our DFT code: both charges' relaxations, the points of both curves, and the searches for lower electronic states (161 atoms): 169 s on one H100.", "HISS relaxation of the perfect supercell, and band edges in the primitive cell, in our DFT code (160 atoms): 34 s on one H200.", "r²SCAN in our DFT code: both charges' relaxations, the points of both curves, and the searches for lower electronic states (161 atoms): 609 s on 32 vCPUs (AMD EPYC 9755).", "r²SCAN relaxation of the perfect supercell, and band edges in the primitive cell, in our DFT code (160 atoms): 12 s on one H200."]}